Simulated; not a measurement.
{"formula": "Ba2SrO3", "space_group": "Immm", "property": "doping limits", "method": {"name": "r²SCAN supercells of the charged native defects, at one k-point, corrected for their size, and set against HSE06's band edges", "program": "VASP 6.6.1, with our DFT code for the band edges and the permittivity, and pydefect 0.10.1 for the correction", "known_error": "Where two crystals' limits differed by 0.75 eV or more, the one with the lower value had reached the higher measured carrier density in 26 of 26 p-type pairs, mostly against three oxides, and 36 of 47 n-type ones, and in wide gaps the limits can be too hopeful by 0.7 eV or more."}, "notes": ["The limits are from vacancies of Ba, Sr and O; interstitial Ba, Sr and O; the antisites O on Ba, O on Sr, Ba on O and Sr on O. Net charges are in brackets, with any spin. With its electrons paired, each is taken at its usual charges, or, if it has none, at growing charges of both signs, up to one that is too great for it, and beyond 4 only as far as its ions' full charges lead. Unpaired electrons are tried where one of those states has a level for them. A listed state needn't be the defect's stable one anywhere in the gap, and at a high charge may include carriers that the host traps beside it. The supercell has 54 atoms, and its images lie 11.4 Å apart. There, at one mean-value k-point, away from Γ, VASP relaxed 73 defect structures with PBEsol, and then, with r²SCAN, each defect's best at each charge that it held. A relaxation stops, often at its first step in the second functional, once it is predicted to gain under 4 meV more in the first or 8 meV in the second, and that gain is counted. One that runs out of steps may have up to 50 meV left. The size correction (after Kumagai and Oba) uses a static permittivity of 35 to 44 by axis.", "A limit is the Fermi level at which the first of these native defects costs nothing, and says nothing of whether a dopant dissolves or is shallow.", "The remaining notes are on the crystal's structure and ground state.", "The gap in r²SCAN is typically 20 to 30% too narrow, by our tests."], "caution": "Some of these results are doubtful; see the notes after them.", "structure": {"cell": {"a": 3.813, "b": 5.417, "c": 11.556}, "sites": [["Ba", "4i", 0, 0, 0.3346], ["Sr", "2a", 0, 0, 0], ["O", "2d", 0.5, 0, 0.5], ["O", "4j", 0.5, 0, 0.154]], "relaxed_in": "r²SCAN", "starting_structure": "a calculated one from the Alexandria database"}, "values": {"host_band_gap_eV": 3.54, "p_type_limit_above_valence_band_eV": 0.16, "n_type_limit_below_conduction_band_eV": -0.64, "growth_for_these_limits": "the best for each doping"}, "ground_state": {"method": "r²SCAN", "program": "our DFT code", "energy_above_hull_meV_per_atom": 21, "magnetic_order": "none"}, "notes_on_the_results": {"notes": ["Aligned by the mean electrostatic potential, HSE06's valence-band top lies 0.74 eV below r²SCAN's, and its conduction-band bottom 0.31 eV above r²SCAN's, whose gap is 2.50 eV with the supercell's settings. The chemical potentials are bounded by the crystal's competing phases, calculated in our DFT code with r²SCAN at 0 K, and by O₂ at 1000 K and 1 bar, with free energies from CODATA and the NIST-JANAF tables. Any lower form of its own formula is ignored. These energies put the crystal 21 meV per atom above its competing phases of other formulas, which is within the functional's error, so it is taken as level with them, which narrows the chemical potentials' range or fixes them.", "p-type limit: 0.16 eV, counted from the valence-band top into the gap. With the Fermi level there, the O vacancy (2+) costs nothing. This is with chemical potentials, counted from the elements at 0 K, of −4.42 eV for Ba, −4.85 eV for Sr and −1.10 eV for O, in equilibrium with O₂ gas at 1000 K and 1 bar, solid BaO from the Materials Project and solid SrO from the Materials Project.", "In that growth, with the Fermi level at the valence-band top, the formation energies, in the order in which the donors would pin it, are −0.33 eV for the O vacancy (2+), 3.21 eV for Sr on O (4+), 3.24 eV for Ba on O (4+), 2.86 eV for interstitial Sr (2+), 5.12 eV for Sr on O (3+, spin 1/2), 1.88 eV for the O vacancy (+, spin 1/2), 6.13 eV for Ba on O (3+, spin 1/2), 4.14 eV for interstitial Ba (2+), 9.44 eV for Ba on O (2+), 9.86 eV for Sr on O (2+) and 12.36 eV for Ba on O (+, spin 1/2). Around the O vacancy (2+), its 2 nearest Sr (at first 2.61 Å away) move about 0.25 Å outwards, and its 4 nearest Ba (at first 2.71 to 2.83 Å away) move about 0.1 Å outwards.", "n-type limit: −0.64 eV, counted from the conduction-band bottom into the gap, and so inside the band. Only with the Fermi level there would the Ba vacancy (2−) cost nothing. This is with chemical potentials, counted from the elements at 0 K, of −0.06 eV for Ba, −0.49 eV for Sr and −5.46 eV for O, in equilibrium with solid BaO from the Materials Project, solid SrO from the Materials Project and solid Ba₂O from our own calculations. The limit depends on how stable solid Ba₂O really is, for which only a predicted structure was used.", "In that growth, with the Fermi level at the conduction-band bottom, the formation energies, in the order in which the acceptors would pin it, are 1.27 eV for the Ba vacancy (2−), 1.30 eV for the Sr vacancy (2−), 4.86 eV for O on Ba (4−), 5.12 eV for O on Sr (4−), 2.73 eV for interstitial O (2−), 5.70 eV for O on Ba (3−, spin 1/2), 5.73 eV for O on Sr (3−, spin 1/2), 5.83 eV for Ba on O (2−), 6.39 eV for O on Sr (2−), 6.55 eV for O on Ba (2−), 7.07 eV for Sr on O (2−), 4.39 eV for interstitial O (−, spin 1/2), 6.10 eV for Ba on O (−, spin 1/2), 7.26 eV for Sr on O (−, spin 1/2) and 9.82 eV for O on Ba (−, spin 1/2). Around the Ba vacancy (2−), its 6 nearest O (at first 2.70 to 2.83 Å away) move about 0.2 Å outwards.", "HSE06 often falls short in a gap this wide. DD-RSH-CAM, a hybrid whose exact exchange follows the crystal's screening in r²SCAN, puts the band edges 4.9 eV apart, by our DFT code and without spin–orbit coupling. In oxides that is often 0.5 eV or more too wide. With its edges in place of HSE06's, the same defects would give a p-type limit of 1.08 eV and an n-type limit of −0.20 eV. In our tests on four oxides and nitrides, published n-type limits lay within about 0.2 eV of DD-RSH-CAM's, and three p-type ones between the two hybrids'.", "O on Ba (2+), O on Ba (+), O on Sr (2+), O on Sr (+) and O on Sr (−) are left out, since each doesn't hold that charge here, and takes electrons from the valence band or from distant atoms. Ba on O (4−), Ba on O (3−), Sr on O (4−) and Sr on O (3−) are left out, since each doesn't hold that charge here, and gives electrons to the conduction band or to distant atoms. Whether a defect holds a charge was tested only in PBEsol or r²SCAN, so a state that is left out might be held with the Fermi level between r²SCAN's band edge and HSE06's. Both limits lie beyond r²SCAN's own band edges, so such a state could pin the Fermi level sooner. A hole or an electron in a wide orbital that is made of a band's own states is taken to move with that band's edge from r²SCAN to HSE06. The formation energies above include that change, which is 0.62 eV for Sr on O (2+) and 0.74 eV for O on Ba (−, spin 1/2).", "Another form of this crystal is 2 meV per atom lower, so this one may be unstable to a distortion that this supercell can't hold."]}, "run_times": {"this_property": ["Our DFT code, r²SCAN single point (6 atoms, 72 k-points): 7 s on 4 vCPUs (AMD EPYC).", "Our DFT code, HSE06 single point (6 atoms, 72 k-points): 13 s on 16 vCPUs (AMD EPYC).", "Our DFT code, r²SCAN single point with band energies (6 atoms, 144 k-points, bands at 4 k-points): 7 s on 4 vCPUs (AMD EPYC).", "Our DFT code, r²SCAN DFPT Γ-point phonons, permittivity and Born charges with their ground state (6 atoms, 128 k-points, further k-points of its own for the field's response): 13 s on 16 vCPUs (AMD EPYC).", "pydefect, finite-size charge corrections, 101 runs: 2 to 3 s each on 4 vCPUs, summing to 3.5 min.", "Our DFT code, r²SCAN DFPT permittivity and Born charges with their ground state (6 atoms, 128 k-points, further k-points of its own for the field's response): 19 s on 4 vCPUs (AMD EPYC).", "Our DFT code, RPA@r²SCAN dielectric matrix at one q-point with its ground state (6 atoms, 9 k-points, 1,071 empty bands, 150 eV screening cutoff): 14 s on 16 vCPUs (AMD EPYC).", "Our DFT code, DD-RSH-CAM single point (6 atoms, 72 k-points): 23 s on 16 vCPUs (AMD EPYC).", "Its runs, timed or not, include those on the perfect crystal, and any on an element, but not those behind its hull of competing phases."]}}